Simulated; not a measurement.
{"formula": "Hf2Pd2GaSb", "space_group": "I-42d", "property": "band gap under pressure", "method": {"name": "r²SCAN, from cells of slightly less and more volume with the shape and atoms relaxed, at 0 K", "program": "our DFT code", "known_error": "In our tests of r²SCAN on nine mostly stiff crystals without moments, the gap's dE/d ln V was on average 1.0 eV from the measured one and its dE/dP 7 meV per GPa, though a soft crystal's error per GPa can be many times that."}, "notes": ["The slopes leave out spin–orbit coupling, which can change them.", "The remaining notes are on the crystal's structure and ground state.", "In an intermetallic compound, boride, carbide or silicide of a transition metal, the gap in r²SCAN can be too wide as well as too narrow."], "caution": "Some of these results are doubtful; see the notes after them.", "values": {"gap_slope_with_pressure_meV_per_GPa": 7.2, "gap_slope_with_log_volume_eV": -0.99, "least_direct_gap_slope_with_log_volume_eV": -0.99, "hydrostatic_bulk_modulus_GPa": 137}, "structure": {"cell": {"a": 6.235, "c": 12.431}, "sites": [["Hf", "8c", 0, 0, 0.2435], ["Pd", "8d", 0.2469, 0.25, 0.125], ["Ga", "4a", 0, 0, 0], ["Sb", "4b", 0, 0, 0.5]], "relaxed_in": "r²SCAN", "starting_structure": "a calculated one from the Open Quantum Materials Database"}, "ground_state": {"method": "r²SCAN", "program": "our DFT code", "energy_above_hull_meV_per_atom": 0, "band_gap_eV": 0.53, "band_gap_with_spin_orbit_eV": 0.53, "magnetic_order": "none"}, "repeats": [{"of": "a calculation under pressure", "report": ["This is VASP's calculation of the response to pressure, in r²SCAN, after the crystal was relaxed again.", "Under pressure: with 2% less and more volume (steps of 0.02 in ln V), and the shape and atoms relaxed, the pressure changes by +2.88 and −2.65 GPa, which is a bulk modulus of 138 GPa.", "The r²SCAN gap changes by +19 meV when squeezed and by −20 meV when stretched, so dE/d ln V is −0.98 eV and dE/dP is 7.1 meV per GPa.", "The gap stays direct, so the least direct gap has the same slope.", "To allow for noise, this repeat takes a kink 1.5 times as large as a first run would. It may leave a strained cell's shape less fully relaxed, and doesn't refine its search for the band edges."], "run_times": {"this_calculation": ["The learned potential PET-OMat, finite-difference Hessian to precondition DFT's relaxation, 4 runs (12 atoms): 7 to 10 s each on 4 vCPUs (AMD EPYC), summing to 33 s."]}}], "notes_on_the_results": {"notes": ["With 2% less and more volume (steps of 0.02 in ln V), and the shape and atoms relaxed, the pressure changes by +2.86 and −2.60 GPa, which is a bulk modulus of 137 GPa. Each 1% of volume changes a by 0.33% and c by 0.35%.", "The r²SCAN gap changes by +20 meV when squeezed and by −20 meV when stretched, so dE/d ln V is −0.99 eV and dE/dP is 7.2 meV per GPa.", "The gap stays direct, so the least direct gap has nearly the same slope.", "A slope of under 1 eV in the volume is within the method's error, so even its sign is unsure."]}, "run_times": {"this_property": ["Our DFT code, r²SCAN relaxation in a fixed cell, 5 runs (12 atoms, 147 k-points): from 9 s (1 step) to 17 s (3 steps) on 16 vCPUs (AMD EPYC), summing to 71 s.", "Our DFT code, r²SCAN single point with band energies, 3 runs (12 atoms, 5×5×5 k-mesh, bands at 31 k-points): 33 to 36 s each on 4 vCPUs (AMD EPYC), summing to 1.7 min.", "Together these used 26 vCPU-minutes."]}}